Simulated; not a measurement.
{"material": "amorphous AlN", "defect": "interstitial K", "method": "These results are calculated by density functional theory, in the hybrid HSE06 unless a key names another functional. The film is modelled by 6 periodic cells, with no surface, which were chosen from 12 for a low energy and a wide gap. First the learned potential PET-MAD-S 1.6 quenched them from the melt at about 100 K/ps, with springs to keep hot anions from pairing. r²SCAN then aged each by keeping whichever of over 100 local disturbances lowered it, and r²SCAN+rVV10 relaxed it to zero stress. Plain r²SCAN then relaxed its atoms once more. Each site is a random hollow of a cell. The film only relaxes about the defect, and isn't melted or annealed with it, so an impurity that was there during growth may be bonded otherwise. The search can move the defect by a bond or more, and to another place at each charge. Our plane-wave PAW DFT code relaxed each charge at fixed volume and spin, first in r²SCAN (500 eV) from distorted starts and from the neighbouring charges' structures, and then in HSE06 (450 eV) from the best of those, at the k-point (¼, ¼, ¼), with Γ too for the band edges. Spin–orbit coupling and zero-point motion are left out. Charged cells have Kumagai and Oba's correction, and vertical levels that of Gake et al., both in our own code, with the film's dielectric constants from perturbation theory in r²SCAN, at Γ in one to three of its cells.", "known_error": "In our tests, mostly on vacancies, H and main-group guests in oxides and nitrides, a site's thermodynamic level in HSE06 moved by 0.05 eV in VASP at the same structures (root mean square), by 0.2 in a cell four times as large, and by 0.2 with 60% more starts, which moved a mean of six sites by 0.1. Most hardly moved, and a few by 1 eV or more. Those starts moved HSE06's vertical levels by 0.4 eV, and formation energies in both HSE06 and r²SCAN by 0.2, apart from two sites in Si₃N₄. Where we compared them, HSE06's gaps of such cells lay from about 1.5 eV under measured ones (SiO₂ and AlN) to about 1 over (Nb₂O₅), so whether a level near an edge is in a real film's gap isn't settled.", "check_against_measurements": "We found no measured level of an identified defect in an amorphous nitride. In HSE06, eleven vertical levels in amorphous oxides were 0.9 eV from measured absorption, photoemission and detrapping energies (root mean square), which misses our bar of 0.6, though an absorption also has the attraction that these leave out. The error in a change was 1.2 eV, against 2.1 for predicting none. HSE06's thermodynamic levels in two silicate glasses failed against redox potentials in melts: under 80% of pairs were in order, and changes were worse than predicting none. A melt compensates each charge and these cells don't, and the errors follow the defect's charge, by about 1 eV for each unit.", "definitions": "A level is the Fermi level at which two relaxed charges are equal in energy, whatever barrier lies between them. A vertical level keeps the atoms of its first charge, and has no attraction between electron and hole. Each method's edges are its own highest filled and lowest empty levels of the same cell with nothing added. They can be tail states, and they and the film's own traps can lie on the miscoordinated atoms that a fast quench leaves. U is the level at which a charge gains an electron less that at which it loses one. It is given only at sites where every carrier is on or beside the defect, and the spin on the K changes in both steps with no bond between anions made or broken, so its mean needn't be the difference of the mean levels. A carrier counts as spread if under about half of it lies in a sphere of 15 atoms' volume. So small a cell can't hold a shallow, hydrogen-like state. A state with no unpaired electron is spin-restricted. Each method has its own state of each charge, which is the lowest that it found, except that one with a spread carrier has to be 0.7 eV lower to count, and one with a carrier trapped elsewhere 0.5 eV. Charges that weren't tried can be lower, as the film itself can trap further carriers. A bond is any contact within 0.45 Å of the covalent radii's sum that no third atom bridges at over 80°. Formation energies have the Fermi level at the method's own valence edge, and exchange atoms with bcc K. They leave out what the glass itself gained, where undoing the defect shows a gain. If the K held all the change, its formal valence would be the charge. An atom's spin or share is that in its Voronoi cell.", "charges_tried": ["+1", "0"], "site": "6 of 6", "place_angstrom": [1.68, 10.48, 2.78], "the_host_cells_atoms_by_number_of_bonds_in_r2scan": {"Al": {"4": 51, "5": 3}, "N": {"3": 1, "4": 49, "5": 4}}, "structure_before_relaxing_made_from_the_r2scan_host": {"lattice_angstrom": [[10.345, -0.01, -0.03], [-0.01, 10.449, 0.136], [-0.03, 0.136, 10.866]], "positions_angstrom": {"Al1": [2.64, 5.75, 8.43], "Al2": [3.62, 6.28, 2.15], "Al3": [2.04, 7.48, 6.22], "Al4": [5.3, 8.12, 1.53], "Al5": [7.94, 7.96, 10.66], "Al6": [5.84, 3.14, 5.08], "Al7": [6.92, 2.48, 2.46], "Al8": [7.65, 4.36, 9.12], "Al9": [6.53, 1.86, 7.75], "Al10": [9.34, 6.82, 5.36], "Al11": [10.36, 9.59, 3.05], "Al12": [4.44, 0.67, 1.73], "Al13": [5.62, 0.11, 3.79], "Al14": [2.45, 4.37, 10.92], "Al15": [2.85, 9.92, 7.93], "Al16": [1.67, 7.42, 3.79], "Al17": [7.8, 7.5, 7.73], "Al18": [8.33, 1.03, 4.96], "Al19": [0.64, 2.03, 5.98], "Al20": [1.8, 2.66, 8.92], "Al21": [5.23, 5.73, 10.55], "Al22": [6.14, 2.59, 10.86], "Al23": [9.36, 6.73, 2.47], "Al24": [0.4, 8.05, 8.86], "Al25": [0.54, 1.56, 3.34], "Al26": [3.15, 2.39, 3.88], "Al27": [5.68, 9.65, 6.61], "Al28": [4.69, 4.04, 8.49], "Al29": [10.06, 10.11, 10.99], "Al30": [8.53, 9.84, 7.49], "Al31": [0.27, 9.4, 5.95], "Al32": [2.78, 9.32, 10.89], "Al33": [9.11, 4.09, 4.35], "Al34": [3.48, 5.15, 5.01], "Al35": [10.17, 5.59, 10.41], "Al36": [7.68, 0.61, 10.3], "Al37": [5.56, 6.44, 7.21], "Al38": [9.65, 2.34, 0.02], "Al39": [3.6, 1.76, 6.74], "Al40": [4.8, 7.65, 4.52], "Al41": [7.97, 4.5, 6.61], "Al42": [4.19, 0.7, 9.64], "Al43": [6.62, 5.7, 3.8], "Al44": [1.18, 4.6, 2.5], "Al45": [5.08, 8.02, 9.23], "Al46": [2.92, 10.09, 4.82], "Al47": [0.63, 4.9, 7.14], "Al48": [1.4, 7.38, 0.96], "Al49": [4.95, 3.97, 2.18], "Al50": [7.71, 8.61, 4.57], "Al51": [1.81, 1.55, 1.06], "Al52": [8.36, 4.76, 1.29], "Al53": [7.67, 10.29, 2.05], "Al54": [9.46, 1.95, 8.0], "N55": [5.98, 4.13, 9.87], "N56": [0.46, 7.91, 2.46], "N57": [3.27, 7.87, 1.24], "N58": [9.7, 2.33, 4.52], "N59": [6.03, 7.5, 10.78], "N60": [3.22, 0.49, 0.4], "N61": [3.07, 8.22, 4.76], "N62": [5.84, 9.87, 2.08], "N63": [0.7, 6.13, 8.79], "N64": [7.28, 4.28, 4.94], "N65": [0.55, 7.65, 5.19], "N66": [1.05, 10.38, 4.45], "N67": [7.84, 1.72, 0.98], "N68": [8.13, 6.94, 3.87], "N69": [2.37, 2.3, 5.52], "N70": [3.87, 0.68, 3.49], "N71": [0.99, 8.83, 10.5], "N72": [4.44, 6.21, 8.76], "N73": [2.98, 4.07, 9.14], "N74": [9.6, 5.1, 5.93], "N75": [1.31, 5.5, 0.75], "N76": [8.6, 8.37, 6.25], "N77": [0.31, 0.53, 1.61], "N78": [4.03, 4.94, 0.94], "N79": [1.45, 8.81, 7.45], "N80": [6.04, 1.22, 9.56], "N81": [8.82, 8.44, 8.93], "N82": [5.07, 6.1, 5.5], "N83": [7.96, 3.04, 7.82], "N84": [8.89, 6.48, 0.65], "N85": [5.23, 2.29, 1.53], "N86": [1.81, 2.74, 2.59], "N87": [3.94, 10.38, 6.47], "N88": [1.17, 2.86, 10.68], "N89": [6.04, 8.19, 7.69], "N90": [8.58, 10.01, 3.69], "N91": [6.69, 1.64, 4.13], "N92": [2.9, 1.29, 8.42], "N93": [3.86, 9.33, 9.39], "N94": [2.34, 5.64, 6.58], "N95": [5.27, 6.83, 2.89], "N96": [7.3, 5.74, 7.82], "N97": [5.13, 2.9, 6.97], "N98": [8.31, 9.46, 0.56], "N99": [9.69, 4.82, 2.73], "N100": [4.41, 3.75, 4.01], "N101": [9.81, 0.56, 6.61], "N102": [7.1, 0.41, 6.77], "N103": [9.38, 1.06, 9.64], "N104": [6.82, 4.38, 2.23], "N105": [5.96, 9.05, 4.88], "N106": [8.92, 4.17, 10.49], "N107": [0.53, 3.06, 7.61], "N108": [2.39, 5.72, 3.46], "K109": [1.68, 10.48, 2.78]}}, "gap_in_hse06_ev": 3.47, "gap_in_r2scan_ev": 2.75, "levels": [{"charges": "+1/0", "above_valence_edge_in_hse06_ev": 3.18, "below_conduction_edge_in_hse06_ev": 0.28, "above_valence_edge_in_r2scan_ev": 2.56, "notes_on_hse06": ["Here a carrier lies mainly on the film's atoms beyond the defect's first neighbours at charge 0, in a trap that the film has anyway or that the defect made."]}], "states_in_hse06": [{"charge": "+1", "unpaired_electrons": 0, "lowest_of_the_charges_tried_at_fermi_levels": "below 3.18 eV", "formation_energy_in_r2scan_ev": 1.18, "correction_included_in_hse06_ev": 0.4, "bonds_of_the_added_K": "N at 2.44, N at 2.44, N at 2.55, N at 2.58, N at 2.60, N at 2.60, N at 2.77 Å", "other_minima": [{"uncorrected_energy_over_this_in_hse06_ev": 0.22, "unpaired_electrons": 0}], "unpaired_electrons_tried_in_either_method": [0], "starts": {"HSE06": 2, "r²SCAN": 8}, "largest_force_ev_per_angstrom": 0.011, "relaxed_positions_of_atoms_that_moved_over_0.15_angstrom": {"Al16": [1.59, 7.3, 3.88], "Al32": [2.79, 9.25, 10.75], "Al46": [2.87, 10.33, 5.03], "N57": [3.29, 7.75, 1.03], "N69": [2.38, 1.96, 5.49], "K109": [2.51, 9.49, 2.55]}}, {"charge": "0", "unpaired_electrons": 1, "carriers": "some trapped elsewhere in the film", "lowest_of_the_charges_tried_at_fermi_levels": "above 3.18 eV", "formation_energy_in_r2scan_ev": 3.74, "bonds_of_the_added_K": "N at 2.43, N at 2.44, N at 2.56, N at 2.59, N at 2.60, N at 2.62, N at 2.72 Å", "shortest_new_or_shortened_unbridged_contacts_between_the_films_cations": ["Al30–Al36 at 2.72 Å"], "atoms_with_most_spin": [{"atom": "Al36", "spin": 0.31, "from_the_added_atom_angstrom": 6.2, "bonds": "N at 1.89, N at 1.91, N at 1.94, Al at 2.72 Å"}, {"atom": "Al30", "spin": 0.2, "from_the_added_atom_angstrom": 6.7, "bonds": "N at 1.89, N at 1.89, N at 1.97, N at 2.19, Al at 2.72 Å"}, {"atom": "N102", "spin": 0.1, "from_the_added_atom_angstrom": 6.3, "bonds": "Al at 1.85, Al at 1.88, Al at 1.89, Al at 2.06 Å"}], "unpaired_electrons_tried_in_either_method": [1], "starts": {"HSE06": 2, "r²SCAN": 13}, "largest_force_ev_per_angstrom": 0.021, "relaxed_positions_of_atoms_that_moved_over_0.15_angstrom": {"Al11": [10.2, 9.57, 3.1], "Al16": [1.58, 7.31, 3.89], "Al36": [7.73, 0.35, 9.87], "Al46": [2.85, 10.34, 5.04], "Al53": [7.65, 10.41, 1.92], "N57": [3.29, 7.77, 1.04], "N69": [2.37, 1.95, 5.49], "N81": [8.87, 8.3, 8.95], "N102": [7.07, 0.48, 6.57], "K109": [2.5, 9.51, 2.56]}}]}